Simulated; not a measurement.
{"formula": "CaNi3(P2O7)2", "space_group": "P2_1/c", "property": "relaxed structure and formation energy", "method": {"name": "r²SCAN+U (U = 2.4 eV on Ni)", "program": "dft", "known_error": "On oxides and halides with a U in our tests, it missed measured formation enthalpies by 0.03 eV per atom and volumes by 1% on average. Its competing phases and elements may have used any of our builds. Put on one zero, their energies agreed within 0.13 meV per atom in nine of ten, but about one magnetic run in fifty ended in another state."}, "notes": ["A learned potential took the relaxation's first steps, and DFT finished it. No distortion of lower symmetry was looked for, except any that an order of spins or orbitals brings, so the crystal may be unstable against one.", "The hull is built from a list of measured and predicted phases of these elements, in the same method. Most of those were relaxed by a learned potential and then loosely by DFT, which in a few left the potential's cell as it was.", "The energies of the metals with a U, and of O₂, F₂ and Cl₂, each have a shift that is fitted to measured formation enthalpies.", "A label such as Ni1 counts that element's sites, in the structure's order.", "The formation energy is relative to fcc Ca, Ni's fitted energy, black P (measured enthalpies usually start from red P or else from white P, which lies higher) and O₂'s fitted energy.", "Our list of phases has no other structure of this formula, so none was compared.", "In our tests on oxides of divalent Mn or Ni, the gap in r²SCAN with a U was mostly too narrow, by up to 1.8 eV.", "r²SCAN+U can choose the wrong magnetic order, or give one to a crystal that really has none."], "values": {"formation_energy_eV_per_atom": -2.362, "energy_above_hull_meV_per_atom": 0, "band_gap_eV": 4.28, "gap_is_direct": false, "least_direct_gap_eV": 4.31, "density_g_per_cm3": 3.87, "volume_Å3_per_atom": 10.99, "magnetic_order": "antiferromagnetic", "kind_of_order_is_decided_in_this_method": true, "net_moment_μB_per_formula_unit": 0.0, "dimensions_of_bonding": 3, "is_polar": false, "nearest_neighbours_Å": {"P–O": 1.51, "Ni–O": 2.04, "Ca–O": 2.43}, "neighbours": {"Ca": "8 O at 2.43 to 2.68 Å [2 more O at 3.30 Å]", "Ni1 and Ni2": "6 O at 2.04 to 2.15 Å [NiO₆ octahedron, angles 78 to 101°]", "P1 and P2": "4 O at 1.51 to 1.60 Å", "O1, O2 and O5": "1 P at 1.51 Å, 1 Ni at 2.08 to 2.12 Å (P–O–Ni 119 to 125°) and 1 Ca at 2.43 to 2.68 Å", "O3": "2 P at 1.59 and 1.60 Å (135° apart)", "O4": "1 P at 1.55 Å, 2 Ni at 2.12 and 2.15 Å and 1 Ca at 2.57 Å", "O6 and O7": "1 P at 1.52 Å and 2 Ni at 2.04 to 2.06 Å"}, "shortest_distances_of_other_pairs_Å": {"Ni–Ni": 3.1, "Ca–Ni": 3.66}, "lowest_mixture_of_other_formulas": [{"formula": "Ni2P2O7", "space_group": "P2_1/c", "share_of_atoms": 0.5, "formation_energy_eV_per_atom": -2.1, "structure_is_from": "the Materials Project"}, {"formula": "CaNiP2O7", "space_group": "P-1", "share_of_atoms": 0.5, "formation_energy_eV_per_atom": -2.602, "structure_is_from": "the Materials Project"}], "energy_above_that_mixture_meV_per_atom": -11}, "structure": {"cell": {"a": 7.323, "b": 7.58, "c": 9.396, "beta": 111.93}, "sites": [["Ca", "2a", 0, 0, 0], ["Ni", "2b", 0.5, 0, 0], ["Ni", "4e", 0.3154, 0.1272, 0.4751], ["P", "4e", 0.0968, 0.0663, 0.7029], ["P", "4e", 0.3802, 0.7049, 0.1915], ["O", "4e", 0.1093, 0.5262, 0.8054], ["O", "4e", 0.1212, 0.1934, 0.5873], ["O", "4e", 0.173, 0.623, 0.1749], ["O", "4e", 0.2269, 0.1196, 0.8693], ["O", "4e", 0.3307, 0.6212, 0.6065], ["O", "4e", 0.4713, 0.5765, 0.1125], ["O", "4e", 0.4903, 0.7133, 0.3643]], "relaxed_in": "r²SCAN+U (U = 2.4 eV on Ni)", "before_relaxation": {"source": "a calculated one from the Materials Project", "space_group": "P2_1/c", "cell": {"a": 7.397, "b": 7.662, "c": 9.464, "beta": 112}, "sites": [["Ca", "2a", 0, 0, 0], ["Ni", "2b", 0.5, 0, 0], ["Ni", "4e", 0.3152, 0.1273, 0.4755], ["P", "4e", 0.098, 0.0653, 0.7032], ["P", "4e", 0.3811, 0.7042, 0.1911], ["O", "4e", 0.1074, 0.5239, 0.8045], ["O", "4e", 0.1212, 0.1926, 0.5873], ["O", "4e", 0.1747, 0.6229, 0.1752], ["O", "4e", 0.2271, 0.1189, 0.8703], ["O", "4e", 0.3306, 0.6221, 0.6064], ["O", "4e", 0.4716, 0.5762, 0.1114], ["O", "4e", 0.4923, 0.7122, 0.3641]]}}, "notes_on_the_results": {"notes": ["Through its 8 O, Ca shares edges with 4 Ni and 2 P, and corners with 2 Ni and 4 P. Through its 6 O, Ni1 shares edges with 2 Ca and 2 Ni, and corners with 6 P. Through its 6 O, Ni2 shares edges with 1 Ca and 2 Ni, and corners with 1 Ca and 6 P. Through its 4 O, P1 shares an edge with 1 Ca, and corners with 1 Ca, 4 Ni and 1 P (P–O–P 135°). Through its 4 O, P2 shares corners with 1 Ca, 5 Ni and 1 P (P–O–P 135°).", "The relaxed crystal is itself among the listed phases, one from the Materials Project, and the Materials Project or the COD lists a sample in its space group.", "Occupations of the d shells' natural orbitals, out of 1 for each spin, with U = 2.4 eV on Ni: Ni1, majority 1.00 × 4, 0.99 and minority 1.00 × 3, 0.13, 0.11; Ni2, majority 1.00 × 5 and minority 1.00 × 3, 0.12, 0.11.", "The band gap is indirect, from the zone-boundary point k = (0.5, 0, 0) to the zone-boundary point k = (0.5, 0, −0.5). The least direct gap lies at the zone-boundary point k = (0.5, 0.5, −0.5). Here k is in the reciprocal axes of the conventional cell."]}, "run_times": {"relaxation_and_ground_state": ["The learned potential PET-OMat, first guess at the structure, which DFT may not use (44 atoms): 14 s on 4 vCPUs (AMD EPYC).", "r²SCAN+U single point, 24 runs: from 10 s (44 atoms, 24 k-points, light settings) to 1.8 min (44 atoms, 90 k-points, spin-polarised) on 16 vCPUs (AMD EPYC), summing to 10 min.", "r²SCAN+U relaxation (44 atoms, 3×3×3 k-mesh, spin-polarised, 6 steps): 31 s on 16 vCPUs (AMD EPYC).", "r²SCAN+U single point with band energies, 2 runs (44 atoms, 90 k-points, spin-polarised): 1.7 min (bands at 102 k-points) and 2.3 min (bands at 117 k-points) on 16 vCPUs (AMD EPYC).", "Together these used 4.0 vCPU-hours."]}}